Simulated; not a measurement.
{"formula": "KSn4(PO4)3", "space_group": "R3c", "property": "infrared spectrum", "method": {"name": "r²SCAN, from the harmonic vibrations at Γ and the Born charges", "program": "dft", "known_error": "In our tests of r²SCAN on 200 measured infrared and Raman lines of 41 crystals, half of the frequencies were within 1.6% and nine in ten within 7%, soft ones worst, but no intensity was compared with a measurement."}, "notes": ["By symmetry, the optical modes are 19A1 + 39E, seen in both Raman and infrared spectra; and 20A2, seen in neither.", "Only a few kinds of bond are examined in naming a mode's motion, so it may also stretch others.", "The lines are at their harmonic, transverse frequencies. Stability away from Γ wasn't calculated. Intensities are areas, averaged over directions and for a mole of the formula as it's written. A relative one has the largest as 100, and is null where symmetry forbids the line. Brackets give the direction of the field that is absorbed. Only the main shares of the kinetic energy are given.", "The values leave out spin–orbit coupling.", "The remaining notes are on the crystal's structure and ground state.", "The gap in r²SCAN is typically 20 to 30% too narrow, by our tests."], "values": {"infrared_active_lines": 58, "strongest_line_cm-1": 988, "its_intensity_km_per_mol": 3854, "total_intensity_km_per_mol": 17085, "highest_polar_longitudinal_frequency_cm-1": 1114, "lines": [{"frequency_cm-1": 21, "symmetry": "E (⊥ c)", "relative_intensity": 0, "raman_active": true, "kinetic_energy": "Sn 72%, O 18%"}, {"frequency_cm-1": 23, "symmetry": "A1 (∥ c)", "relative_intensity": 0, "raman_active": true, "kinetic_energy": "Sn 70%, O 21%"}, {"frequency_cm-1": 35, "symmetry": "E (⊥ c)", "relative_intensity": 0, "raman_active": true, "kinetic_energy": "Sn 73%, O 20%"}, {"frequency_cm-1": 49, "symmetry": "E (⊥ c)", "relative_intensity": 0, "raman_active": true, "kinetic_energy": "Sn 63%, O 28%"}, {"frequency_cm-1": 51, "symmetry": "A2", "relative_intensity": null, "raman_active": false, "kinetic_energy": "Sn 74%, O 19%"}, {"frequency_cm-1": 54, "symmetry": "A2", "relative_intensity": null, "raman_active": false, "kinetic_energy": "Sn 68%, O 25%"}, {"frequency_cm-1": 63, "symmetry": "E (⊥ c)", "relative_intensity": 0, "raman_active": true, "kinetic_energy": "Sn 58%, O 33%"}, {"frequency_cm-1": 84, "symmetry": "E (⊥ c)", "relative_intensity": 0, "raman_active": true, "kinetic_energy": "O 52%, Sn 36%"}, {"frequency_cm-1": 86, "symmetry": "A1 (∥ c)", "relative_intensity": 0, "raman_active": true, "kinetic_energy": "O 54%, Sn 40%"}, {"frequency_cm-1": 97, "symmetry": "A2", "relative_intensity": null, "raman_active": false, "kinetic_energy": "Sn 69%, O 16%"}, {"frequency_cm-1": 104, "symmetry": "E (⊥ c)", "relative_intensity": 0, "raman_active": true, "kinetic_energy": "Sn 77%"}, {"frequency_cm-1": 106, "symmetry": "A1 (∥ c)", "relative_intensity": 0, "raman_active": true, "kinetic_energy": "K 52%, O 36%"}, {"frequency_cm-1": 110, "symmetry": "E (⊥ c)", "relative_intensity": 0, "raman_active": true, "kinetic_energy": "Sn 43%, O 34%, K 20%"}, {"frequency_cm-1": 120, "symmetry": "E (⊥ c)", "relative_intensity": 0, "raman_active": true, "kinetic_energy": "Sn 73%, O 21%"}, {"frequency_cm-1": 122, "symmetry": "A2", "relative_intensity": null, "raman_active": false, "kinetic_energy": "K 44%, O 43%"}, {"frequency_cm-1": 124, "symmetry": "A1 (∥ c)", "relative_intensity": 0, "raman_active": true, "kinetic_energy": "Sn 78%, O 22%"}, {"frequency_cm-1": 131, "symmetry": "A1 (∥ c)", "relative_intensity": 1, "raman_active": true, "kinetic_energy": "Sn 44%, O 43%"}, {"frequency_cm-1": 135, "symmetry": "E (⊥ c)", "relative_intensity": 0, "raman_active": true, "kinetic_energy": "O 46%, Sn 39%"}, {"frequency_cm-1": 149, "symmetry": "E (⊥ c)", "relative_intensity": 0, "raman_active": true, "kinetic_energy": "O 59%, K 27%"}, {"frequency_cm-1": 150, "symmetry": "A2", "relative_intensity": null, "raman_active": false, "kinetic_energy": "K 35%, O 31%, Sn 30%"}, {"frequency_cm-1": 151, "symmetry": "E (⊥ c)", "relative_intensity": 1, "raman_active": true, "kinetic_energy": "O 50%, Sn 27%"}, {"frequency_cm-1": 157, "symmetry": "E (⊥ c)", "relative_intensity": 3, "raman_active": true, "kinetic_energy": "K 46%, O 30%, Sn 20%"}, {"frequency_cm-1": 158, "symmetry": "A1 (∥ c)", "relative_intensity": 2, "raman_active": true, "kinetic_energy": "O 37%, Sn 29%, K 28%"}, {"frequency_cm-1": 166, "symmetry": "A2", "relative_intensity": null, "raman_active": false, "kinetic_energy": "Sn 66%, O 28%"}, {"frequency_cm-1": 170, "symmetry": "E (⊥ c)", "relative_intensity": 0, "raman_active": true, "kinetic_energy": "K 42%, O 41%"}, {"frequency_cm-1": 179, "symmetry": "E (⊥ c)", "relative_intensity": 0, "raman_active": true, "kinetic_energy": "O 71%"}, {"frequency_cm-1": 188, "symmetry": "A2", "relative_intensity": null, "raman_active": false, "kinetic_energy": "O 77%"}, {"frequency_cm-1": 196, "symmetry": "E (⊥ c)", "relative_intensity": 4, "raman_active": true, "kinetic_energy": "O 66%, P 19%", "motion": "shifts PO₄ groups"}, {"frequency_cm-1": 197, "symmetry": "A2", "relative_intensity": null, "raman_active": false, "kinetic_energy": "O 62%, P 34%", "motion": "shifts PO₄ groups"}, {"frequency_cm-1": 198, "symmetry": "A1 (∥ c)", "relative_intensity": 0, "raman_active": true, "kinetic_energy": "O 77%, P 17%"}, {"frequency_cm-1": 250, "symmetry": "A1 (∥ c)", "relative_intensity": 3, "raman_active": true, "kinetic_energy": "O 58%, Sn 25%, P 17%"}, {"frequency_cm-1": 252, "symmetry": "A2", "relative_intensity": null, "raman_active": false, "kinetic_energy": "O 65%, P 20%"}, {"frequency_cm-1": 259, "symmetry": "E (⊥ c)", "relative_intensity": 1, "raman_active": true, "kinetic_energy": "O 69%, Sn 19%"}, {"frequency_cm-1": 266, "symmetry": "E (⊥ c)", "relative_intensity": 5, "raman_active": true, "kinetic_energy": "O 63%, Sn 20%, P 17%"}, {"frequency_cm-1": 278, "symmetry": "E (⊥ c)", "relative_intensity": 0, "raman_active": true, "kinetic_energy": "O 66%, Sn 17%, P 16%"}, {"frequency_cm-1": 291, "symmetry": "E (⊥ c)", "relative_intensity": 24, "raman_active": true, "kinetic_energy": "O 66%, Sn 19%"}, {"frequency_cm-1": 291, "symmetry": "A2", "relative_intensity": null, "raman_active": false, "kinetic_energy": "O 60%, Sn 21%, P 19%"}, {"frequency_cm-1": 300, "symmetry": "A1 (∥ c)", "relative_intensity": 11, "raman_active": true, "kinetic_energy": "O 63%, Sn 21%, P 16%"}, {"frequency_cm-1": 305, "symmetry": "E (⊥ c)", "relative_intensity": 0, "raman_active": true, "kinetic_energy": "O 85%", "motion": "turns PO₄ groups"}, {"frequency_cm-1": 310, "symmetry": "E (⊥ c)", "relative_intensity": 6, "raman_active": true, "kinetic_energy": "O 76%, Sn 16%"}, {"frequency_cm-1": 310, "symmetry": "A2", "relative_intensity": null, "raman_active": false, "kinetic_energy": "O 86%", "motion": "turns PO₄ groups"}, {"frequency_cm-1": 312, "symmetry": "A1 (∥ c)", "relative_intensity": 3, "raman_active": true, "kinetic_energy": "O 83%", "motion": "turns PO₄ groups"}, {"frequency_cm-1": 377, "symmetry": "E (⊥ c)", "relative_intensity": 0, "raman_active": true, "kinetic_energy": "O 97%", "motion": "bends PO₄ groups"}, {"frequency_cm-1": 393, "symmetry": "A2", "relative_intensity": null, "raman_active": false, "kinetic_energy": "O 95%", "motion": "bends PO₄ groups"}, {"frequency_cm-1": 393, "symmetry": "E (⊥ c)", "relative_intensity": 2, "raman_active": true, "kinetic_energy": "O 92%", "motion": "bends PO₄ groups"}, {"frequency_cm-1": 427, "symmetry": "A1 (∥ c)", "relative_intensity": 0, "raman_active": true, "kinetic_energy": "O 93%", "motion": "bends PO₄ groups"}, {"frequency_cm-1": 445, "symmetry": "E (⊥ c)", "relative_intensity": 2, "raman_active": true, "kinetic_energy": "O 93%", "motion": "bends PO₄ groups"}, {"frequency_cm-1": 451, "symmetry": "E (⊥ c)", "relative_intensity": 1, "raman_active": true, "kinetic_energy": "O 92%", "motion": "bends PO₄ groups"}, {"frequency_cm-1": 455, "symmetry": "A1 (∥ c)", "relative_intensity": 1, "raman_active": true, "kinetic_energy": "O 93%", "motion": "bends PO₄ groups"}, {"frequency_cm-1": 459, "symmetry": "A2", "relative_intensity": null, "raman_active": false, "kinetic_energy": "O 95%", "motion": "bends PO₄ groups"}, {"frequency_cm-1": 562, "symmetry": "E (⊥ c)", "relative_intensity": 0, "raman_active": true, "kinetic_energy": "O 73%, P 26%", "motion": "bends PO₄ groups"}, {"frequency_cm-1": 565, "symmetry": "E (⊥ c)", "relative_intensity": 6, "raman_active": true, "kinetic_energy": "O 73%, P 25%", "motion": "bends PO₄ groups"}, {"frequency_cm-1": 572, "symmetry": "A1 (∥ c)", "relative_intensity": 0, "raman_active": true, "kinetic_energy": "O 74%, P 24%", "motion": "bends PO₄ groups"}, {"frequency_cm-1": 572, "symmetry": "A2", "relative_intensity": null, "raman_active": false, "kinetic_energy": "O 75%, P 23%", "motion": "bends PO₄ groups"}, {"frequency_cm-1": 579, "symmetry": "E (⊥ c)", "relative_intensity": 10, "raman_active": true, "kinetic_energy": "O 75%, P 24%", "motion": "bends PO₄ groups"}, {"frequency_cm-1": 580, "symmetry": "A1 (∥ c)", "relative_intensity": 1, "raman_active": true, "kinetic_energy": "O 74%, P 24%", "motion": "bends PO₄ groups"}, {"frequency_cm-1": 585, "symmetry": "E (⊥ c)", "relative_intensity": 0, "raman_active": true, "kinetic_energy": "O 74%, P 23%", "motion": "bends PO₄ groups"}, {"frequency_cm-1": 592, "symmetry": "A1 (∥ c)", "relative_intensity": 14, "raman_active": true, "kinetic_energy": "O 74%, P 25%", "motion": "bends PO₄ groups"}, {"frequency_cm-1": 593, "symmetry": "E (⊥ c)", "relative_intensity": 2, "raman_active": true, "kinetic_energy": "O 75%, P 24%", "motion": "bends PO₄ groups"}, {"frequency_cm-1": 598, "symmetry": "E (⊥ c)", "relative_intensity": 4, "raman_active": true, "kinetic_energy": "O 76%, P 23%", "motion": "bends PO₄ groups"}, {"frequency_cm-1": 599, "symmetry": "A2", "relative_intensity": null, "raman_active": false, "kinetic_energy": "O 76%, P 23%", "motion": "bends PO₄ groups"}, {"frequency_cm-1": 614, "symmetry": "A2", "relative_intensity": null, "raman_active": false, "kinetic_energy": "O 76%, P 20%", "motion": "bends PO₄ groups"}, {"frequency_cm-1": 964, "symmetry": "E (⊥ c)", "relative_intensity": 4, "raman_active": true, "kinetic_energy": "O 95%", "motion": "stretches P–O"}, {"frequency_cm-1": 967, "symmetry": "E (⊥ c)", "relative_intensity": 0, "raman_active": true, "kinetic_energy": "O 97%", "motion": "stretches P–O symmetrically"}, {"frequency_cm-1": 969, "symmetry": "A2", "relative_intensity": null, "raman_active": false, "kinetic_energy": "O 99%", "motion": "stretches P–O symmetrically"}, {"frequency_cm-1": 969, "symmetry": "A1 (∥ c)", "relative_intensity": 4, "raman_active": true, "kinetic_energy": "O 95%", "motion": "stretches P–O"}, {"frequency_cm-1": 988, "symmetry": "E (⊥ c)", "relative_intensity": 100, "raman_active": true, "kinetic_energy": "O 60%, P 40%", "motion": "stretches P–O antisymmetrically"}, {"frequency_cm-1": 989, "symmetry": "A1 (∥ c)", "relative_intensity": 77, "raman_active": true, "kinetic_energy": "O 62%, P 38%", "motion": "stretches P–O antisymmetrically"}, {"frequency_cm-1": 993, "symmetry": "E (⊥ c)", "relative_intensity": 26, "raman_active": true, "kinetic_energy": "O 58%, P 42%", "motion": "stretches P–O antisymmetrically"}, {"frequency_cm-1": 995, "symmetry": "E (⊥ c)", "relative_intensity": 43, "raman_active": true, "kinetic_energy": "O 63%, P 37%", "motion": "stretches P–O antisymmetrically"}, {"frequency_cm-1": 998, "symmetry": "A1 (∥ c)", "relative_intensity": 8, "raman_active": true, "kinetic_energy": "O 60%, P 40%", "motion": "stretches P–O antisymmetrically"}, {"frequency_cm-1": 1002, "symmetry": "A2", "relative_intensity": null, "raman_active": false, "kinetic_energy": "O 58%, P 42%", "motion": "stretches P–O antisymmetrically"}, {"frequency_cm-1": 1007, "symmetry": "E (⊥ c)", "relative_intensity": 3, "raman_active": true, "kinetic_energy": "O 59%, P 41%", "motion": "stretches P–O antisymmetrically"}, {"frequency_cm-1": 1048, "symmetry": "A2", "relative_intensity": null, "raman_active": false, "kinetic_energy": "O 56%, P 44%", "motion": "stretches P–O antisymmetrically"}, {"frequency_cm-1": 1055, "symmetry": "E (⊥ c)", "relative_intensity": 2, "raman_active": true, "kinetic_energy": "O 58%, P 42%", "motion": "stretches P–O antisymmetrically"}, {"frequency_cm-1": 1055, "symmetry": "A1 (∥ c)", "relative_intensity": 14, "raman_active": true, "kinetic_energy": "O 58%, P 42%", "motion": "stretches P–O antisymmetrically"}, {"frequency_cm-1": 1061, "symmetry": "E (⊥ c)", "relative_intensity": 46, "raman_active": true, "kinetic_energy": "O 59%, P 41%", "motion": "stretches P–O antisymmetrically"}, {"frequency_cm-1": 1083, "symmetry": "A2", "relative_intensity": null, "raman_active": false, "kinetic_energy": "O 60%, P 40%", "motion": "stretches P–O antisymmetrically"}]}, "structure": {"cell": {"a": 9.829, "c": 24.57}, "sites": [["K", "6a", 0, 0, -0.0007], ["Sn", "6a", 0, 0, 0.1492], ["Sn", "18b", 0.1593, 0.409, 0.453], ["P", "18b", 0.005, 0.4703, 0.2494], ["O", "18b", 0.0114, 0.4681, 0.6932], ["O", "18b", 0.0381, 0.2504, 0.9137], ["O", "18b", 0.1119, 0.3712, 0.1266], ["O", "18b", 0.1673, 0.4907, 0.2634]], "relaxed_in": "r²SCAN", "starting_structure": "a measured one from the Crystallography Open Database"}, "ground_state": {"method": "r²SCAN", "program": "dft", "energy_above_hull_meV_per_atom": 0, "magnetic_order": "none"}, "notes_on_the_results": {"notes": ["The Born charges, as means over directions and each element's atoms, are 1.19 for K, 2.70 for Sn, 3.93 for P and −1.98 for O. A line's dipole needn't follow from the mean Born charges, since their principal values run from −3.75 to −1.02 for O."]}, "run_times": {"this_property": ["r²SCAN DFPT Γ-point phonons, permittivity and Born charges with their ground state (40 atoms, 16 k-points, further k-points of its own for the field's response): 5.3 min on 16 vCPUs (Intel Xeon)."]}}